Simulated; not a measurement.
{"material": "amorphous SiO₂/largely crystalline HfO₂ with an oxide layer of 50% Lu and 50% Ti", "family": "dipole layers between amorphous silica and largely crystalline hafnia", "design": {"dopant": "Lu", "codopant": "Ti", "share": 50}, "added_cations_1e14_per_cm2": {"Lu": 3.63, "Ti": 3.63}, "method": "Learned potentials made this structure. NEP89 quenched the two films, and PET-MAD relaxed them, and then, with every mass set to 25 u, melted the middle of the stack at 5000 K, held it at 3200 K for 4.5 ps, cooled it to 1400 K in 9 ps and then to 100 K, and relaxed it. r²SCAN at 500 eV (PAW, Γ point, dipole correction) then relaxed it for up to 12 steps, towards 0.12 eV/Å. Atoms tagged 0 stayed where the potentials put them, and those tagged 2 moved as one body. The undoped stacks' and crystalline oxides' values were calculated beforehand in the DFT code, with the same PAW files. A threshold shift is the vacuum step of a blank, which is the same stack with a layer of HfO₂, less this stack's.", "check_against_measurements": "This method missed its check: for six elements, differences between mean shifts were 0.32 V off, where 0.25 was allowed and predicting no change gives 0.44. That supports a large change's direction, and not its size. The other quantities are unchecked. No measured shift was compared for Lu. Measured with Ti alone, in other stacks: about +0.25 V for 1 nm of its oxide (Maeng et al., Applied Physics Letters 96, 082905, 2010).", "limits": "There is no silicon channel, gate metal or fixed charge, and the layer was put at the interface by hand. The potentials have no explicit long-range electrostatics. PET-MAD's energies favour large dipoles more than r²SCAN's do, so it probably exaggerates differences between layers. The slab's free faces can set its gap. The melt's height is fixed by an assumed volume for each oxide, which the added thickness mostly repeats.", "note": "This is one small glass. Its step scatters from glass to glass by 0.6 to 1.2 V, depending on the layer, so only the mean of many is a prediction. A state's shares are as the DFT code divides it among the atoms, and another division would give other shares.", "zero_of_the_shifts": "The blank only adds HfO₂ to HfO₂, which should shift nothing, yet its vacuum step lies 0.26 ± 0.05 V from that of the stack with no layer, for an unknown cause. So the zero of these shifts is unsure by about that much, and those from the blank were mostly more negative than the measured ones. This layer's mean shift is negative from the blank and positive from the stack with no layer, so the calculation doesn't show which way it moves a threshold.", "threshold_shift_of_all_cells_V": {"mean": -0.128, "standard_error": 0.069, "cells": 127, "mean_from_the_stack_with_no_layer": 0.135}, "r2SCAN": {"vacuum_step_hafnia_less_silica_eV": -1.101, "slab_gap_eV": 3.245, "highest_filled_state_shares": {"Si": 0.0, "O": 0.94, "Hf": 0.03, "Lu": 0.01, "Ti": 0.02}, "lowest_empty_state_shares": {"Si": 0.0, "O": 0.2, "Hf": 0.03, "Lu": 0.0, "Ti": 0.76}, "threshold_shift_V": -0.92, "largest_force_left_eV_per_angstrom": 0.068, "dopants": {"Lu": {"effective_coordination_number": 4.38, "oxygen_bond_angstrom": 2.159, "share_of_its_oxygens_on_Si": 0.62, "share_of_its_oxygens_on_Hf": 0.38}, "Ti": {"effective_coordination_number": 4.47, "oxygen_bond_angstrom": 1.898, "share_of_its_oxygens_on_Si": 0.29, "share_of_its_oxygens_on_Hf": 0.65}}, "Si_O_Si_bridges": 40, "oxygens_on_one_Si": 16, "O_O_bonds": 0}, "structure_from_the_learned_potentials": {"cell_angstrom": [10.5, 10.5, 29.0], "elements": "Si O Si O Si O Si Si O O O Si O Si O O O Si O O O O Si O Si O O O O Si O O O O O O Si Si Si Si Si O O O O O Si O O O O O O O O O Si O O O Si Si O O O Si O Si O O Si Si O O Hf Hf O O Hf O Hf O O O O Hf Hf O Hf O Hf O O Hf O O O O O Hf O Hf O O O O Hf O O O O Hf O O Hf O O Hf Hf O O Hf O Hf Hf O Hf O O O Hf O O O Hf O O O O O O Hf Hf O Lu Ti O O Lu O O O O Ti O O O O Lu O Ti O Ti O O Lu", "tags": "0101000011111101111111011001100100101110100001111000001000010100110100101212211221211221122211122111212111112212111122111222121212212212221212221111111111111111111111", "positions_angstrom": [[3.743, 9.258, 7.297], [4.783, 3.082, 11.164], [0.996, 9.025, 6.455], [2.593, 2.015, 9.925], [5.669, 6.847, 7.463], [3.729, 0.395, 7.51], [1.188, 6.043, 6.136], [9.689, 3.949, 5.905], [2.12, 10.485, 14.869], [2.984, 1.036, 12.297], [9.816, 9.352, 12.611], [8.724, 1.124, 9.319], [1.624, 7.208, 10.025], [1.863, 5.602, 10.38], [6.398, 7.084, 8.888], [5.797, 7.169, 13.067], [2.16, 5.608, 11.969], [7.193, 7.735, 12.529], [0.454, 4.83, 9.968], [8.815, 10.32, 10.275], [2.726, 6.908, 14.411], [2.819, 2.478, 15.128], [3.985, 4.706, 6.257], [7.688, 0.388, 14.829], [2.017, 0.959, 11.044], [5.349, 4.508, 5.332], [6.988, 3.467, 7.165], [8.798, 2.447, 10.344], [0.562, 1.63, 11.478], [10.188, 5.199, 8.57], [9.614, 4.097, 7.532], [1.737, 0.994, 19.63], [8.946, 6.193, 8.855], [3.477, 3.138, 6.496], [9.333, 3.6, 12.648], [4.702, 2.614, 8.577], [1.658, 6.085, 13.439], [8.588, 10.124, 11.902], [3.782, 3.136, 9.857], [4.295, 1.884, 7.193], [9.655, 2.258, 11.804], [2.595, 9.152, 6.148], [4.532, 5.652, 7.508], [8.241, 4.316, 5.199], [0.747, 9.041, 8.066], [3.062, 4.63, 9.766], [9.861, 8.151, 13.728], [7.207, 9.362, 12.238], [8.35, 7.49, 13.699], [8.18, 1.117, 6.161], [0.695, 7.567, 5.789], [9.844, 1.242, 8.17], [0.072, 10.287, 5.967], [0.232, 5.026, 5.318], [1.697, 9.969, 10.392], [2.716, 5.594, 5.732], [6.854, 4.629, 6.014], [5.634, 1.477, 6.381], [7.288, 1.22, 8.572], [4.002, 4.601, 13.934], [9.772, 1.103, 6.519], [6.948, 1.808, 14.866], [5.046, 8.304, 6.96], [3.22, 8.6, 8.69], [7.072, 4.841, 10.292], [7.55, 6.281, 9.768], [6.85, 6.189, 6.524], [1.751, 8.702, 9.352], [0.929, 5.877, 7.747], [10.278, 2.436, 5.721], [1.558, 1.402, 15.337], [7.044, 1.832, 7.076], [10.176, 8.605, 15.243], [3.007, 3.053, 21.788], [5.607, 1.35, 18.041], [1.759, 6.544, 23.374], [5.862, 4.799, 23.798], [8.17, 2.929, 15.042], [3.036, 9.912, 19.561], [0.612, 4.795, 23.801], [1.759, 3.047, 23.374], [4.214, 1.182, 20.072], [8.257, 3.046, 21.789], [9.652, 10.009, 18.185], [9.354, 8.286, 20.166], [9.67, 8.295, 22.27], [7.009, 3.047, 23.375], [4.675, 6.834, 18.38], [2.894, 2.795, 19.694], [0.614, 8.295, 23.795], [4.421, 8.299, 22.27], [5.536, 10.048, 21.985], [3.845, 4.789, 19.948], [5.239, 4.736, 18.259], [0.276, 2.159, 14.597], [0.614, 1.297, 23.797], [8.256, 6.55, 21.788], [9.364, 1.292, 20.157], [1.496, 4.364, 16.79], [4.894, 6.293, 14.674], [3.055, 4.8, 23.747], [7.943, 6.475, 19.639], [0.285, 6.543, 21.985], [6.714, 5.585, 15.161], [4.202, 8.38, 20.236], [7.064, 5.736, 17.786], [8.036, 10.032, 19.579], [1.938, 9.008, 17.756], [0.287, 3.047, 21.984], [3.005, 10.046, 21.787], [9.274, 3.052, 18.101], [9.672, 4.795, 22.271], [1.087, 3.381, 19.116], [6.688, 4.862, 20.028], [0.128, 1.566, 18.567], [4.672, 8.002, 15.985], [8.306, 1.3, 23.746], [1.758, 10.045, 23.372], [0.332, 8.149, 18.712], [1.677, 8.376, 20.158], [9.398, 6.716, 18.038], [9.672, 1.298, 22.271], [5.863, 1.297, 23.8], [7.007, 6.548, 23.373], [7.9, 3.142, 19.664], [3.056, 8.297, 23.745], [3.072, 6.757, 19.704], [3.055, 1.299, 23.74], [6.901, 1.268, 19.71], [8.303, 4.798, 23.743], [4.421, 4.798, 22.271], [9.344, 4.86, 19.999], [8.306, 8.298, 23.747], [8.255, 10.049, 21.789], [10.462, 4.822, 18.019], [5.535, 3.048, 21.986], [3.006, 6.548, 21.788], [5.864, 8.3, 23.797], [6.555, 3.174, 18.139], [0.283, 10.046, 21.985], [4.065, 2.902, 18.102], [4.423, 1.297, 22.269], [7.009, 10.048, 23.376], [5.535, 6.549, 21.983], [8.524, 9.691, 16.22], [2.729, 4.314, 15.551], [0.413, 7.073, 13.179], [6.904, 8.239, 19.278], [2.606, 8.723, 15.772], [4.212, 5.114, 16.431], [5.819, 1.745, 16.034], [9.49, 5.033, 15.997], [6.206, 2.327, 13.455], [7.924, 6.21, 16.272], [1.044, 1.312, 16.854], [4.497, 9.918, 17.999], [1.363, 6.299, 18.68], [1.211, 4.754, 14.256], [6.912, 3.24, 11.506], [7.782, 7.152, 11.127], [5.666, 8.42, 17.636], [7.29, 7.992, 16.474], [9.742, 3.651, 14.606], [8.589, 1.174, 12.425], [6.986, 10.238, 17.728], [4.093, 2.534, 13.271]]}, "structure_after_r2SCAN": {"cell_angstrom": [10.5, 10.5, 29.0], "elements": "Si O Si O Si O Si Si O O O Si O Si O O O Si O O O O Si O Si O O O O Si O O O O O O Si Si Si Si Si O O O O O Si O O O O O O O O O Si O O O Si Si O O O Si O Si O O Si Si O O Hf Hf O O Hf O Hf O O O O Hf Hf O Hf O Hf O O Hf O O O O O Hf O Hf O O O O Hf O O O O Hf O O Hf O O Hf Hf O O Hf O Hf Hf O Hf O O O Hf O O O Hf O O O O O O Hf Hf O Lu Ti O O Lu O O O O Ti O O O O Lu O Ti O Ti O O Lu", "tags": "0101000011111101111111011001100100101110100001111000001000010100110100101212211221211221122211122111212111112212111122111222121212212212221212221111111111111111111111", "positions_angstrom": [[3.743, 9.258, 7.297], [4.699, 3.042, 11.141], [0.996, 9.025, 6.455], [2.565, 1.961, 9.844], [5.669, 6.847, 7.463], [3.729, 0.395, 7.51], [1.188, 6.043, 6.136], [9.689, 3.949, 5.905], [1.855, 10.193, 14.463], [3.028, 0.903, 12.174], [9.733, 8.949, 12.378], [8.72, 1.011, 9.29], [1.621, 7.157, 9.973], [1.86, 5.541, 10.258], [6.398, 7.084, 8.888], [5.575, 7.074, 12.946], [2.147, 5.472, 11.83], [7.001, 7.605, 12.462], [0.435, 4.771, 9.935], [8.771, 10.133, 10.136], [2.402, 6.619, 14.2], [2.609, 2.126, 14.927], [3.985, 4.706, 6.257], [7.544, 0.06, 14.605], [2.006, 0.906, 10.97], [5.349, 4.508, 5.332], [6.988, 3.467, 7.165], [8.782, 2.261, 10.364], [0.585, 1.605, 11.414], [10.188, 5.199, 8.57], [9.614, 4.097, 7.532], [1.356, 0.686, 19.256], [8.946, 6.193, 8.855], [3.477, 3.138, 6.496], [9.13, 3.41, 12.572], [4.702, 2.614, 8.577], [1.413, 5.752, 13.224], [8.561, 9.868, 11.753], [3.735, 3.098, 9.828], [4.295, 1.884, 7.193], [9.628, 2.049, 11.827], [2.595, 9.152, 6.148], [4.532, 5.652, 7.508], [8.241, 4.316, 5.199], [0.747, 9.041, 8.066], [3.042, 4.584, 9.622], [9.718, 7.804, 13.535], [7.118, 9.201, 12.073], [8.121, 7.392, 13.711], [8.18, 1.117, 6.161], [0.695, 7.567, 5.789], [9.844, 1.242, 8.17], [0.072, 10.287, 5.967], [0.232, 5.026, 5.318], [1.649, 9.914, 10.372], [2.716, 5.594, 5.732], [6.854, 4.629, 6.014], [5.634, 1.477, 6.381], [7.288, 1.22, 8.572], [3.754, 4.306, 13.747], [9.772, 1.103, 6.519], [6.87, 1.51, 14.587], [5.046, 8.304, 6.96], [3.22, 8.6, 8.69], [7.042, 4.715, 10.038], [7.523, 6.2, 9.71], [6.85, 6.189, 6.524], [1.744, 8.663, 9.337], [0.929, 5.877, 7.747], [10.278, 2.436, 5.721], [1.304, 1.087, 14.993], [7.044, 1.832, 7.076], [10.193, 8.253, 15.019], [2.598, 2.723, 21.401], [5.274, 1.022, 17.612], [1.349, 6.215, 22.987], [5.452, 4.469, 23.411], [8.052, 2.597, 14.959], [2.656, 9.606, 19.199], [0.203, 4.466, 23.414], [1.35, 2.717, 22.987], [3.824, 0.863, 19.706], [7.847, 2.716, 21.402], [9.311, 9.661, 17.822], [8.971, 7.964, 19.795], [9.261, 7.965, 21.883], [6.599, 2.717, 22.988], [4.378, 6.493, 18.067], [2.535, 2.47, 19.315], [0.205, 7.966, 23.408], [4.012, 7.969, 21.883], [5.126, 9.719, 21.598], [3.47, 4.454, 19.58], [4.91, 4.392, 17.947], [0.097, 1.869, 14.2], [0.205, 0.968, 23.41], [7.846, 6.22, 21.401], [8.973, 0.973, 19.75], [1.057, 3.897, 16.413], [4.564, 6.049, 14.426], [2.646, 4.471, 23.36], [7.569, 6.163, 19.267], [-0.125, 6.214, 21.598], [6.37, 5.218, 14.796], [3.819, 8.065, 19.842], [6.745, 5.358, 17.434], [7.662, 9.712, 19.197], [1.6, 8.746, 17.474], [-0.123, 2.718, 21.597], [2.596, 9.716, 21.4], [8.934, 2.746, 17.721], [9.262, 4.465, 21.884], [0.724, 3.067, 18.773], [6.319, 4.514, 19.656], [-0.225, 1.254, 18.179], [4.26, 7.714, 15.715], [7.896, 0.971, 23.359], [1.348, 9.716, 22.985], [-0.026, 7.838, 18.378], [1.296, 8.018, 19.824], [9.035, 6.429, 17.701], [9.262, 0.968, 21.884], [5.454, 0.967, 23.413], [6.598, 6.218, 22.986], [7.545, 2.801, 19.268], [2.647, 7.967, 23.358], [2.714, 6.432, 19.323], [2.646, 0.969, 23.353], [6.506, 0.934, 19.301], [7.893, 4.468, 23.356], [4.012, 4.469, 21.884], [8.974, 4.546, 19.624], [7.897, 7.968, 23.36], [7.846, 9.719, 21.402], [10.115, 4.527, 17.694], [5.126, 2.718, 21.599], [2.597, 6.218, 21.401], [5.455, 7.97, 23.41], [6.223, 2.833, 17.724], [-0.127, 9.716, 21.598], [3.724, 2.574, 17.712], [4.014, 0.967, 21.882], [6.6, 9.718, 22.988], [5.126, 6.22, 21.596], [8.231, 9.212, 15.909], [2.45, 3.943, 15.323], [0.054, 6.576, 12.947], [6.546, 7.929, 18.923], [2.118, 8.438, 15.454], [3.857, 4.85, 16.176], [5.519, 1.461, 15.526], [9.212, 4.84, 15.678], [6.303, 2.07, 13.134], [7.558, 5.864, 15.919], [0.704, 0.94, 16.476], [4.157, 9.646, 17.652], [1.04, 5.994, 18.24], [1.015, 4.382, 13.97], [6.85, 3.124, 11.264], [7.692, 6.905, 11.17], [5.265, 8.104, 17.303], [6.861, 7.611, 16.161], [9.585, 3.393, 14.449], [8.717, 0.839, 12.395], [6.662, 9.916, 17.311], [4.159, 2.238, 13.279]]}, "run_times": ["melt and quench of 2 cells with the learned potential PET-MAD, 64 runs (166 atoms): 2,174 to 5,168 s each on 4 vCPUs (AMD EPYC, Intel Xeon).", "r²SCAN relaxation, 128 runs (166 atoms): 127 to 1,199 s each on 16 vCPUs (AMD EPYC, Intel Xeon).", "HSE06 single point, 3 runs (166 atoms): 508 to 997 s each on 16 vCPUs (AMD EPYC, Intel Xeon)."]}